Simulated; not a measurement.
{"material": "amorphous Sn₄₂In₃₇Zn₂₁ oxide", "nominal_atomic_percent": {"In": 14.2, "O": 61.61, "Sn": 16.12, "Zn": 8.06}, "how_its_cells_were_made": "The learned potential PET-MAD-S 1.6 cooled 6 melts of about 99 atoms (starting temperature 3400 to 3700 K) at 75 to 230 K/ps, with its pressure corrected to DFT's, to 45% of their starting temperature, and then to 300 K in a few ps. VASP, in r²SCAN+rVV10 without spin, then relaxed each glass's atoms and volume at 0 K. Springs kept the hot anions from pairing. So fast a quench leaves more disorder than a real glass has, and the composition may really crystallise or unmix.", "cell": "Number 2 of 6. One cell's values scatter about the glass's.", "atoms_in_the_cell": {"In": 14, "O": 61, "Sn": 16, "Zn": 8}, "structure": {"method": "A learned potential's quench, last relaxed in r²SCAN+rVV10 by our DFT code.", "cubic_cell_side_angstrom": 10.832, "positions_angstrom": {"In": [[2.01, 3.79, 9.56], [7.03, 2.21, 5.22], [4.67, 1.1, 9.88], [6.03, 8.11, 3.3], [0.94, 6.12, 7.03], [7.68, 5.46, 2.91], [7.73, 2.99, 10.77], [2.22, 3.47, 4.29], [9.24, 8.74, 1.79], [5.46, 5.02, 5.37], [8.63, 6.06, 10.49], [10.72, 4.01, 1.53], [7.1, 0.03, 1.36], [6.68, 8.61, 9.54]], "O": [[0.37, 10.4, 9.91], [2.31, 7.33, 3.74], [8.96, 2.44, 4.31], [3.84, 4.33, 3.33], [8.34, 2.43, 7.0], [1.98, 8.3, 1.07], [2.89, 10.62, 10.68], [0.93, 7.99, 9.19], [4.0, 7.71, 9.95], [8.8, 10.63, 2.57], [8.37, 9.51, 10.74], [1.44, 2.4, 0.42], [8.23, 4.39, 9.3], [2.03, 2.51, 6.12], [5.46, 1.65, 3.86], [5.66, 8.07, 7.72], [4.91, 5.24, 9.08], [0.89, 5.79, 2.16], [7.75, 7.49, 2.26], [0.54, 2.87, 3.18], [8.71, 4.67, 1.23], [6.82, 5.31, 6.92], [3.35, 2.41, 8.88], [5.4, 3.15, 6.39], [0.31, 4.98, 10.42], [6.62, 3.88, 3.85], [6.87, 2.04, 1.5], [3.42, 10.07, 2.35], [4.92, 9.06, 5.09], [8.69, 7.42, 8.76], [9.74, 2.09, 1.16], [8.76, 1.33, 9.65], [4.18, 1.95, 1.12], [6.37, 6.44, 4.26], [4.59, 7.37, 1.78], [6.53, 10.46, 8.6], [0.77, 0.05, 2.13], [5.98, 10.07, 2.91], [1.16, 10.49, 7.25], [0.3, 2.69, 8.82], [5.58, 10.0, 0.13], [9.96, 5.01, 6.94], [6.85, 0.25, 6.15], [3.96, 0.53, 6.01], [0.11, 7.61, 5.84], [3.98, 10.43, 8.44], [2.81, 8.19, 7.35], [10.79, 0.25, 4.88], [6.26, 2.34, 9.34], [10.65, 8.37, 3.24], [2.26, 5.61, 8.47], [1.12, 5.06, 5.12], [10.12, 7.51, 0.29], [3.84, 6.12, 6.1], [2.36, 9.73, 4.69], [2.77, 1.38, 3.63], [9.47, 5.47, 3.98], [5.88, 4.6, 1.21], [9.3, 9.92, 7.71], [2.94, 5.48, 0.47], [6.69, 6.88, 10.61]], "Sn": [[3.92, 9.0, 0.67], [1.22, 6.68, 0.14], [5.34, 3.07, 2.43], [2.17, 9.64, 8.73], [2.45, 1.08, 1.57], [10.67, 1.44, 10.28], [5.3, 9.95, 6.95], [9.89, 8.93, 9.43], [10.09, 1.22, 3.18], [4.43, 10.83, 4.04], [4.07, 6.73, 8.01], [4.93, 5.98, 0.12], [8.02, 0.69, 7.86], [1.62, 9.15, 2.93], [0.3, 6.55, 4.02], [1.82, 0.6, 5.63]], "Zn": [[9.55, 3.51, 8.12], [8.38, 6.13, 7.34], [3.23, 7.94, 5.41], [6.27, 3.93, 8.18], [10.52, 9.5, 6.18], [9.84, 3.97, 5.18], [3.08, 5.97, 2.5], [3.82, 2.36, 7.04]]}}, "density": {"method": "The volume that VASP's r²SCAN+rVV10 gave after the learned potential's quench.", "known_error": "It was 4% from the measured density (root mean square) in 45 oxide glasses and dense films.", "g_per_cm3": 6.54}, "thermal_conductivity": {"method": "Calculated by the harmonic theory of Allen and Feldman, in r²SCAN+rVV10 without spin, by our plane-wave PAW DFT code. That relaxed the cell's atoms again at its volume, to 0.003 eV/Å, and found its force constants by perturbation theory, at 500 eV and Γ. They were interpolated to 4×4×4 wavevectors, with the long-ranged forces of the Born charges. A mode's diffusivity sums its couplings to the others by the heat flux, and we gave that sum's delta function a Gaussian's standard deviation of 1 meV, which is four spacings of the lower half of the modes. The modes have Bose–Einstein statistics, and the structure is frozen at every temperature. Anharmonicity, the long free paths of sound waves, any electrons' heat and a film's interfaces are left out.", "known_error": "It usually reads low, and it failed its check on films. For about 55 bulk oxide glasses at room temperature, it gave a median 0.8 of the measured value, and 0.65 to 1.1 for eight in ten. About a quarter of those were measured as diffusivities, which we multiplied by our own heat capacities. For 19 oxide and nitride films the median was 0.8 too, but that range was 0.5 to 1.6, and it predicted the changes between one laboratory's films no better than assuming none. In–Zn and In–Ga–Zn oxides read 0.45 to 0.75, and no oxide of Hf or Zr could be checked. Other temperatures are nearly unchecked, and the cold values can be much lower still, as Si₃N₄'s was at 100 K.", "cautions": ["Some of these results are doubtful; see the notes after them."], "at_300_k_w_per_m_k": 0.821, "along_x_y_and_z_at_300_k_w_per_m_k": [0.778, 0.858, 0.826], "by_temperature_w_per_m_k": {"100 K": 0.469, "150 K": 0.61, "200 K": 0.707, "250 K": 0.774, "300 K": 0.821, "400 K": 0.877, "500 K": 0.907, "600 K": 0.925}, "notes_on_the_results": {"cautions": ["In this cell, the Bragg reflections are near or over our limit for a glass, so there may be some crystalline order."]}}, "dielectric_response": {"method": "Perturbation theory in r²SCAN+rVV10 by our DFT code, on a shifted 2×2×2 mesh, with the ions' part from the harmonic modes at Γ. One soft mode can dominate that part in a cell.", "known_error": "These weren't themselves checked against measurements. In 356 oxide cells both constants were a median 2% above those of a method in VASP, whose static constant erred by about 25% against measured oxides. That one was 1.6 to 1.8 times too high for five of nine films with much La or Zr, and only 0.4 to 0.6 of the four highest measured constants, those of Nb₂O₅, SrTa₂O₆, LaLuO₃ and a bismuth borate.", "electronic_dielectric_constant": 4.34, "static_dielectric_constant": 18.5, "mean_born_charges_e": {"In": 3.29, "O": -2.1, "Sn": 4.04, "Zn": 2.2}}, "notes_on_the_results": {"remarks": ["1 of the 6 melts showed Bragg peaks at first, and ended amorphous only when cooled again, faster."]}, "run_times": ["r²SCAN+rVV10 relaxation, perturbation theory with a field and Allen–Feldman sums in our DFT code (99 atoms): 805 s on 16 vCPUs (AMD EPYC)."]}